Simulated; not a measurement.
{"formula": "Sr2Ga3Al4Ge", "space_group": "P-4m2", "property": "orbital make-up of the electronic states", "method": {"name": "r²SCAN, with Löwdin's projections of the states", "program": "our DFT code", "known_error": "In our tests on 61 crystals, our DFT code and VASP agreed within 0.05 eV on a centre and 1 point on a share nine times in ten, but another choice of orbitals often changes a share by 10 to 60% of itself, and typically moves a centre by 0.1 eV, or by 0.3 for an early metal's d and 0.7 for a metal's p."}, "notes": ["Our DFT code projects the states on free atoms' orbitals, made orthogonal by Löwdin's method, and our own script averages over energy, so counts and shares are approximate.", "A shell's centre is the mean energy of the middle 80% of its filled states, over all its element's atoms, and its marks are the means around their 10% and 90% points. Its count includes its share of the bonds, so a formally empty shell has one too.", "Energies are from the Fermi level, and states are counted down to −17 eV. A shell may have gaps between its marks, so its centre is a mean and needn't be a level. Weight in a distant band can pull a mark far out, and the centre too.", "Densities of states are of both spins, and are converged to about 5%, except beside narrow peaks and in dips. Those at the Fermi level are averaged over about 0.1 eV, so beside a steep edge they take in its tail.", "The rest of the states lies in shells that aren't named, such as most elements' outer s, or in no orbital, as between the atoms. Most metals' empty p shells aren't projected on, so their neighbours' counts and shares take in part of that weight.", "The empty d shell of Sr is projected on for the shares, and not for the counts.", "The d shell of Sr is wide enough to take in part of the neighbours' states, so its weight at the Fermi level can be too high."], "structure": {"cell": {"a": 4.48, "c": 10.654}, "sites": [["Sr", "2g", 0, 0.5, 0.2463], ["Ga", "1a", 0, 0, 0], ["Ga", "2g", 0, 0.5, 0.6338], ["Al", "1c", 0.5, 0.5, 0.5], ["Al", "1d", 0, 0, 0.5], ["Al", "2g", 0, 0.5, 0.8727], ["Ge", "1b", 0.5, 0.5, 0]], "relaxed_in": "r²SCAN", "starting_structure": "a calculated one from the Alexandria database"}, "values": {"filled_shells": {"Ga 4s": {"electrons_per_atom": 1.1, "centre_eV": -6.84, "lower_mark_eV": -9.4, "upper_mark_eV": -2.6}, "Ga 4p": {"electrons_per_atom": 2.6, "centre_eV": -3.07, "lower_mark_eV": -6.9, "upper_mark_eV": -0.8}, "Al 3p": {"electrons_per_atom": 2.1, "centre_eV": -3.8, "lower_mark_eV": -8.6, "upper_mark_eV": -1.0}, "Ge 4s": {"electrons_per_atom": 1.4, "centre_eV": -8.54, "lower_mark_eV": -11.0, "upper_mark_eV": -2.3}, "Ge 4p": {"electrons_per_atom": 2.9, "centre_eV": -3.55, "lower_mark_eV": -7.2, "upper_mark_eV": -1.1}}, "states_at_the_fermi_level_per_eV_per_atom": 0.21, "mean_states_per_eV_per_atom_in_ranges_from_the_fermi_level": {"−1.5 to 0 eV": 0.3, "−0.3 to 0 eV": 0.24, "0 to 0.3 eV": 0.18, "0 to 1.5 eV": 0.38}, "shares_at_the_fermi_level_percent": {"Ga 4p": 30, "Al 3p": 24, "Sr 4d": 14, "Ge 4p": 10, "Ga 4s": 5, "Ge 4s": 4, "the rest": 14}, "states_at_the_fermi_level_per_eV_per_atom_of_its_element": {"Sr 4d": 0.14, "Ga 4s": 0.035, "Ga 4p": 0.21, "Al 3p": 0.12, "Ge 4s": 0.073, "Ge 4p": 0.2}}, "ground_state": {"method": "r²SCAN", "program": "our DFT code", "energy_above_hull_meV_per_atom": 62, "magnetic_order": "none"}, "notes_on_the_results": {"notes": ["Within 1.5 eV of the Fermi level the density of states, per eV and atom and averaged over about 0.1 eV, is highest (0.58) at +1.05 eV. Within 1.5 eV of the Fermi level it is lowest (0.17) at +0.15 eV."]}, "run_times": {"this_property": ["Our DFT code, r²SCAN single point with density of states, 2 runs (10 atoms, 256 k-points, 1,575-point k-mesh for the density of states): 24 to 27 s each on 16 vCPUs (AMD EPYC).", "Of these, the runs added for the analysis of the shells (methods run: r²SCAN) used 6.4 vCPU-minutes.", "Of these, the runs added for the analysis of the Fermi level (methods run: r²SCAN) used 7.2 vCPU-minutes.", "A calculation may also rest on runs that weren't added for it."]}}